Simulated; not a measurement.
{"formula": "Si2ON2", "space_group": "Cmc2_1", "property": "a calculation that gave no result", "of": {"calculation": "a search for hops in a learned potential", "settings": {"ion": "O", "by": "interstitial"}}, "method": {"name": "a search for hops in a learned potential, for the crystal as relaxed in r²SCAN", "program": "UPET 0.3.1, and the DFT code"}, "notes": ["The remaining notes are on the crystal's structure and ground state.", "The gap in r²SCAN is typically 20 to 30% too narrow, by our tests."], "structure": {"cell": {"a": 8.885, "b": 5.502, "c": 4.856}, "sites": [["Si", "8b", 0.1768, 0.1506, 0], ["O", "4a", 0, 0.2108, 0.0513], ["N", "8b", 0.2183, 0.1241, 0.6552]], "relaxed_in": "r²SCAN", "starting_structure": "a measured one from the Crystallography Open Database"}, "ground_state": {"method": "r²SCAN", "program": "dft", "energy_above_hull_meV_per_atom": 0, "magnetic_order": "none"}, "notes_on_the_results": {"notes": ["No barrier is given for interstitial O, since the search in the learned potential failed to reach the saddle of a hop that may decide the barrier, and a second search, in PET-OMat, gave no sound path either. So DFT had no sound path to calculate. The search ran in the learned potential PET-MAD, in a supercell of 60 atoms that repeats every 8.9 Å, with the crystal's lattice held. The interstitial and its saddles were then relaxed again in a cell of 240 atoms (13.5 Å), whose energies are given. The potential has no notion of charge. The interstitial can rest in several forms. Form A is at (0.10, 0.23, 0.73), with 1 N at 1.47 Å and 1 Si at 1.64 Å. Form B, which is as low, is at (0.17, 0.38, 0.15), with 1 N at 1.50 Å and 1 Si at 1.64 Å. Form C, which is 0.18 eV higher, is at (0.11, 0.73, 0.01), with 1 N at 1.53 Å and 1 Si at 1.82 Å. Form D, which is 0.62 eV higher, is at (0.12, 0.51, 0.32), with 1 N at 1.53 Å and 2 Si at 1.95 to 2.22 Å. Energies are counted from the interstitial's lowest form. The interstitial's lowest hops are one from form A to form C, of 1.10 Å, with its saddle at 0.50 eV; one from form B to form C, of 2.20 Å, at 0.61 eV (1.79 in the smaller cell); one from form D to form D, of 2.43 Å along c, at 0.74 eV (1.53 in the smaller cell); one from form C to form D, of 1.60 Å, at 0.75 eV (1.44 in the smaller cell); one from form C to form D, of 2.95 Å, at 0.75 eV (1.55 in the smaller cell). Of 40 candidate hops, 18 were followed to a saddle. As the potential relaxes them, without DFT, the hops that it followed to a saddle cross the crystal along c at 0.74 eV, which fails a check and may be far off. That figure doesn't count as a value. Halfway along, and roughly relaxed by the potential in the smaller cell, one hop whose saddle wasn't reached lies at 0.43 eV. The search broke down there, so that is no result. Every barrier, place, length and energy here, but the perfect crystal's, comes from structures that the learned potential relaxed and DFT didn't. Fixed settings of the search for hops, unless a run says otherwise: BFGS relaxes the defect's forms to 0.015 eV/Å or for 150 steps, whichever comes first. A band starts with 5 to 9 images between its ends, and has springs of 1 eV/Å² and the improved tangent. FIRE moves it to 0.3 eV/Å or for 25 steps, and then, with its top image climbing and looser limits for the others, to 0.04 eV/Å or for 80 steps. A band that passes a resting place is split there. A top image that hasn't settled is then moved on its own, by BFGS. A hop is given up if its ends relax to other places, if over 0.12 eV/Å is left on its top image, or if an atom jumps over 2.2 Å between images. In a larger cell BFGS relaxes each form and saddle to 0.01 eV/Å or for 110 steps, with a saddle kept from moving along its band. Any band still running 120 minutes into the search is stopped, and so is any relaxation at 180 minutes. Within one search, any second potential only recalculates the energies, with no atom moved, and its figures aren't given here."]}, "run_times": {"this_calculation": ["The learned potential PET-MAD, relaxations and nudged elastic bands for an interstitial's hops (61 atoms, at least 18 paths, minima and saddles relaxed again with 241 atoms): 2.1 h on 16 vCPUs (AMD EPYC).", "The learned potential PET-OMat, relaxations and nudged elastic bands for an interstitial's hops (61 atoms, at least 11 paths, minima and saddles relaxed again with 241 atoms): 42 min on 16 vCPUs (AMD EPYC).", "Together these used 44 vCPU-hours."]}}